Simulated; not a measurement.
{"formula": "Cu2NiO4", "space_group": "I4_1/a", "property": "magnetic ground state among collinear orders", "method": {"name": "r²SCAN+U (U = 2.4 eV on Ni)", "program": "dft", "known_error": "On oxides and halides with a U in our tests, it told rightly whether a magnet has a net moment or is an antiferromagnet in 158 of 184, missed measured ordered moments by 0.3 μB on average, and gave an order to 10 of 11 that really have none. Its competing phases and elements may have used one too. Put on one zero, their energies agreed within 0.13 meV per atom in nine of ten, but about one magnetic run in fifty ended in another state."}, "notes": ["The moments are spins alone, and a site's is that within a sphere whose radius is about 0.4 of its atom's shortest bond.", "r²SCAN binds monovalent Cu in oxides too weakly against divalent Cu and the metal, by about 0.1 eV for each Cu atom in our test against measurement. So it makes Cu₂O unstable against CuO and Cu, though the real one is stable.", "In our tests on oxides of divalent Mn or Ni, the gap in r²SCAN with a U was mostly too narrow, by up to 1.8 eV."], "caution": "Some of these results are doubtful; see the notes after them.", "values": {"magnetic_order": "antiferromagnetic", "kind_of_order_is_decided_in_this_method": true, "net_moment_μB_per_formula_unit": 0.0, "site_moments_μB": {"Ni": [1.69, -1.69]}, "list_of_orders": [{"order": "the ground state's order (spins opposed in all of the Ni–Ni pairs at 3.58 Å and none at 5.29 Å)", "energy_meV_per_magnetic_atom": -7.7}, {"order": "spins opposed in 3/4 of the Ni–Ni pairs at 3.58 Å and half at 5.29 Å", "energy_meV_per_magnetic_atom": -7.4}, {"order": "spins opposed in half of the Ni–Ni pairs at 3.58 Å and all at 5.29 Å", "energy_meV_per_magnetic_atom": -5.0}, {"order": "spins opposed in half of the Ni–Ni pairs at 3.58 Å and none at 5.29 Å", "energy_meV_per_magnetic_atom": -3.4}, {"order": "parallel spins", "energy_meV_per_magnetic_atom": 0}]}, "structure": {"origin_choice": 2, "cell": {"a": 5.286, "c": 9.634}, "sites": [["Cu", "8c", 0, 0, 0], ["Ni", "4b", 0, 0.25, 0.625], ["O", "16f", 0.1758, 0.0471, 0.8383]], "relaxed_in": "r²SCAN+U (U = 2.4 eV on Ni)", "starting_structure": "a calculated one from the Materials Project"}, "ground_state": {"method": "r²SCAN+U", "program": "dft", "energy_above_hull_meV_per_atom": 76}, "notes_on_the_results": {"notes": ["By their coarse meshes of k-points, the list's energies can be several meV off.", "Spins are opposed in all of the Ni–Ni pairs at 3.58 Å. The spins form alternating (001) layers, 2.4 Å apart.", "This is the lowest state found from seven collinear starts. The list's distances and energies, per Ni, are from rougher runs with fewer k-points, on the structure relaxed from parallel spins. With the full k-points, and relaxed only where that promised a gain, this state lies 7.7 meV per Ni below parallel spins. Relaxing this order promised next to no gain, so its structure is the one to which the parallel start relaxed. The list leaves out further states, from −2.6 up."]}}